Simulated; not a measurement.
{"formula": "Ba2MgIn2Bi4", "space_group": "C2/m", "property": "relaxed structure and formation energy", "method": {"name": "r²SCAN+rVV10", "program": "our DFT code"}, "notes": ["The values with spin–orbit coupling rest on a further run, with no atom moved. All the others leave it out. In our tests on six compounds, our DFT code and VASP differed by 0.01 eV per atom on average in the coupling's effect on the formation energy.", "The hull is built from a list of measured and predicted phases of these elements, in the same method. Most of those were relaxed by a learned potential and then loosely by DFT, which in a few left the potential's cell as it was.", "Without spin–orbit coupling, which lowers free atoms of Tl, Pb, Bi and Po, the cohesive energy is too high.", "The states at the Fermi level are averaged over about 0.1 eV.", "A label such as Bi1 counts that element's sites, in the structure's order.", "The formation energy is relative to bcc Ba, hcp Mg, fcc In and rhombohedral Bi.", "Our list of phases has no other structure of this formula, so none was compared."], "structure": {"cell": {"a": 17.129, "b": 5.218, "c": 7.186, "beta": 110.75}, "sites": [["Ba", "4i", 0.1325, 0, 0.6167], ["Mg", "2a", 0, 0, 0], ["In", "4i", 0.3356, 0, 0.0021], ["Bi", "4i", 0.2014, 0, 0.2081], ["Bi", "4i", 0.4886, 0, 0.7321]], "relaxed_in": "r²SCAN+rVV10", "before_relaxation": {"source": "a calculated one from the Alexandria database", "space_group": "C2/m", "cell": {"a": 17.219, "b": 5.31, "c": 7.281, "beta": 110.09}, "sites": [["Ba", "4i", 0.1324, 0, 0.6217], ["Mg", "2a", 0, 0, 0], ["In", "4i", 0.3369, 0, 0.0013], ["Bi", "4i", 0.1999, 0, 0.2074], ["Bi", "4i", 0.4871, 0, 0.7304]]}}, "values": {"formation_energy_eV_per_atom": -0.618, "energy_above_hull_meV_per_atom": 45, "cohesive_energy_eV_per_atom": 3.03, "band_gap_eV": 0.0, "states_at_fermi_level_per_eV_per_atom": 0.24, "unenhanced_sommerfeld_coefficient_mJ_per_K2_per_mol_of_atoms": 0.57, "density_g_per_cm3": 7.55, "volume_Å3_per_atom": 33.37, "magnetic_order": "none", "formation_energy_with_spin_orbit_eV_per_atom": -0.603, "band_gap_with_spin_orbit_eV": 0.0, "states_at_fermi_level_with_spin_orbit_per_eV_per_atom": 0.27, "dimensions_of_bonding": 3, "is_polar": false, "nearest_neighbours_Å": {"In–Bi": 2.94, "Mg–Bi": 3.21, "Ba–Bi": 3.53}, "neighbours": {"Ba": "8 Bi at 3.53 to 3.99 Å, 3 In (1 at 3.60 and 2 at 3.68 Å), 2 Mg at 4.14 and 4.20 Å and 1 Ba at 4.24 Å", "Mg": "6 Bi (4 at 3.21 and 2 at 3.24 Å), 4 In at 3.84 Å and 4 Ba (2 at 4.14 and 2 at 4.20 Å)", "In": "5 Bi (4 at 2.94 to 3.14 and 1 at 3.77 Å) and 3 Ba (1 at 3.60 and 2 at 3.68 Å)", "Bi1": "3 In (2 at 2.97 and 1 at 3.14 Å), 1 Mg at 3.24 Å and 3 Ba (1 at 3.53 and 2 at 3.73 Å) [1 more Ba at 3.99 Å]", "Bi2": "2 In at 2.94 and 3.77 Å, 2 Mg at 3.21 Å, 2 Bi at 3.49 and 3.73 Å and 4 Ba (2 at 3.70 and 2 at 3.87 Å)"}, "shortest_distances_of_other_pairs_Å": {"In–In": 3.92}, "lowest_mixture_of_other_formulas": [{"formula": "BaIn2Bi2", "space_group": "P2_1/m", "share_of_atoms": 0.556, "formation_energy_eV_per_atom": -0.538, "structure_is_by_analogy": true}, {"formula": "BaMgBi2", "space_group": "Imm2", "share_of_atoms": 0.444, "formation_energy_eV_per_atom": -0.819, "structure_is_from": "our own calculations"}], "energy_above_that_mixture_meV_per_atom": 45}, "notes_on_the_results": {"notes": ["DFT reaches this structure both by itself and after a learned potential has taken the relaxation's first steps. No distortion of lower symmetry was looked for, except any that an order of spins or orbitals brings, so the crystal may be unstable against one.", "No moments survive from a start with parallel spins.", "Its electrons could fill whole bands, but these overlap the next by at least 1.88 eV."], "on_the_method": {"known_error": "On compounds with a large volume per atom in our tests, it missed measured formation enthalpies by 0.06 eV per atom and volumes by 1.7% on average. Its competing phases and elements may have used any of our builds. Put on one zero, their energies agreed within 0.13 meV per atom in nine of ten, but about one magnetic run in fifty ended in another state."}}, "run_times": {"relaxation_and_ground_state": ["The learned potential PET-MAD, first guess at the structure, which DFT may not use (9 atoms): 14 s on 4 vCPUs (AMD EPYC).", "Our DFT code, r²SCAN+rVV10 single point, 3 runs (9 atoms): from 16 s to 20 s (both of those: 36 k-points, spin-polarised) on 4 vCPUs (AMD EPYC), summing to 53 s.", "Our DFT code, r²SCAN+rVV10 single point, 2 runs (9 atoms): 9 s (135 k-points, spin-polarised, light settings) and 13 s (320 k-points) on 16 vCPUs (AMD EPYC).", "Our DFT code, r²SCAN+rVV10 relaxation, 4 runs (9 atoms): from 9 s (48 k-points, 5 steps) to 36 s (320 k-points, 8 steps) on 16 vCPUs (AMD EPYC), summing to 79 s.", "Our DFT code, r²SCAN+rVV10 single point with band energies (9 atoms, 160 k-points, bands at 241 k-points): 19 s on 16 vCPUs (AMD EPYC).", "Our DFT code, r²SCAN+rVV10 single point with density of states (9 atoms, 72 k-points, 576-point k-mesh for the density of states): 11 s on 16 vCPUs (AMD EPYC).", "Our DFT code, r²SCAN+rVV10+SOC single point with density of states (9 atoms, 72 k-points, 576-point k-mesh for the density of states): 41 s on 16 vCPUs (AMD EPYC).", "Together these used 50 vCPU-minutes."]}}